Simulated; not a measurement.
{"formula": "Li3NpV2Se6", "space_group": "P-1", "property": "Bader charges", "method": {"name": "r²SCAN, with Bader's analysis of the density", "program": "our DFT code", "known_error": "In our tests on over 100 crystals, our DFT code's and VASP's mean charges of an element differed by 0.01 e in the median, and by about 0.3 e at most, in perchlorates, where our DFT code's match a calculation with all the electrons."}, "notes": ["A Bader charge is not an oxidation state: in a salt it's usually smaller, and in an alloy it also counts how the atoms share the space.", "Our own script averages the atoms' charges, and gives any maximum of the density on a bond between two like atoms of a non-metal or metalloid to those atoms.", "The values leave out spin–orbit coupling.", "The remaining notes are on the crystal's structure and ground state.", "A partly filled 5f shell has several states in r²SCAN, and a calculation can end in one that is up to 0.1 eV per atom above the lowest, with another gap and another ranking of the magnetic orders. An order of the 5f electrons can distort a crystal far more here than it really does: in our tests it strained a cubic one by 3.5%.", "The ground state's moments on neptunium are the spins alone, without the orbital moments that spin–orbit coupling brings. The real moments on neptunium, and their order, may be quite different, or they may vanish.", "r²SCAN puts the filled 5f levels of neptunium too high and the empty ones too low, so the real gap may be much wider than r²SCAN's.", "r²SCAN can choose the wrong magnetic order, or give one to a crystal that really has none."], "caution": "The crystal's structure or ground state is in some doubt; see the notes after the results.", "structure": {"cell": {"a": 6.578, "b": 6.579, "c": 6.815, "alpha": 71.11, "beta": 81.15, "gamma": 60.97}, "sites": [["Li", "1a", 0, 0, 0], ["Li", "2i", 0.3245, 0.3501, 0.0019], ["Np", "1g", 0, 0.5, 0.5], ["V", "2i", 0.3448, 0.8443, 0.4995], ["Se", "2i", 0.0027, 0.7754, 0.7364], ["Se", "2i", 0.3525, 0.0649, 0.7475], ["Se", "2i", 0.3546, 0.5809, 0.2656]], "relaxed_in": "r²SCAN", "starting_structure": "a calculated one from the Alexandria database"}, "values": {"mean_charges_e": {"Li": 0.9, "Np": 1.84, "V": 1.35, "Se": -1.21}, "mean_basin_volumes_Å3": {"Li": 3.9, "Np": 19.7, "V": 11.4, "Se": 31.6}}, "ground_state": {"method": "r²SCAN", "program": "our DFT code", "energy_above_hull_meV_per_atom": 0, "magnetic_order": "ferromagnetic", "kind_of_order_is_decided_in_this_method": false}, "notes_on_the_results": {"notes": ["The remaining notes are on the crystal's structure and ground state.", "The crystal's relaxation began in space group C2/m with 12 atoms in the primitive cell, and didn't keep that symmetry.", "The magnetic order is undecided, since an order that lay near or below parallel spins in rougher runs has no final run on this structure."]}, "run_times": {"this_property": ["Our DFT code, r²SCAN single point with Bader charges (24 atoms, 96 k-points, spin-polarised): 7.0 min on 32 vCPUs (Intel Xeon)."]}}